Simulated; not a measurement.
{"formula": "CaAgSb", "space_group": "Pnma", "property": "surface energy and band edges", "of": {"face": "(1 0 1)", "termination": "Sb, with Ca at 0.17 Å beneath it as cut"}, "method": {"name": "r²SCAN on a slab, with HSE06 for the band edges that are marked so", "program": "dft", "known_error": "In our tests on ten faces, ionisation energies were on average 0.4 eV off in HSE06 and 0.8 in r²SCAN, and up to 1.1 and 1.7 too low (MgO), and seven faces' affinities 0.3 and 0.4 eV off on average, and up to 0.9 and 1.2; the surface energy is untested."}, "notes": ["The band edges given are the crystal's own.", "The surface stress is rough: in our test on one face of a metal, it went from 0.8 to 1.9 N/m with the mesh and the thickness.", "The slab is bare and stoichiometric. A learned potential (PET-OMat) chose its cut and starting positions, from which r²SCAN relaxed it, with its middle held. A reconstruction may have been missed.", "The values leave out spin–orbit coupling.", "The remaining notes are on the crystal's structure and ground state.", "A real form can lie above another if it is made at high pressure or temperature. DFT can also misrank two forms, as r²SCAN puts rutile above anatase, and hcp Co above bcc."], "caution": "Some of these results are doubtful; see the notes after them.", "structure": {"cell": {"a": 7.713, "b": 4.586, "c": 8.47}, "sites": [["Ca", "4c", 0.0223, 0.25, 0.1932], ["Ag", "4c", 0.1382, 0.25, 0.5634], ["Sb", "4c", 0.2566, 0.25, 0.8847]], "relaxed_in": "r²SCAN", "starting_structure": "a measured one from the Crystallography Open Database", "slab": {"atoms": 36, "thickness_A": 17.1, "surface_cell": {"a": 4.59, "b": 11.46, "gamma": 90.0}}}, "values": {"surface_energy_J_per_m2": 0.74, "ionisation_energy_eV": 3.01, "electron_affinity_eV": 2.83, "ionisation_energy_hse06_eV": 3.14, "electron_affinity_hse06_eV": 2.72, "work_function_eV": 2.87, "gap_at_face_eV": 0.0, "tensile_surface_stress_averaged_over_directions_N_per_m": 0.5, "outer_atoms_move_out_from_slab_middle_A": {"Sb": 0.04}}, "ground_state": {"method": "r²SCAN", "program": "dft", "energy_above_hull_meV_per_atom": 7, "magnetic_order": "none"}, "notes_on_the_results": {"notes": ["The face has states of its own at the Fermi level. Moments or a larger reconstruction could open a gap and lower the energy.", "HSE06 was run on a mesh that is coarse for a slab with no gap, so its band edges are less sure.", "The cut breaks 11.4 Ca–Sb (3.18 to 3.21 Å) and 3.8 Ag–Sb (2.87 Å) bonds per nm², besides 11.4 Ca–Ag (3.65 to 3.67 Å) contacts, for the two new faces together.", "The remaining notes are on the crystal's structure and ground state.", "The crystal lies 7 meV per atom above another structure of this formula, one built by analogy with a form of CaAgAs, in space group P-62m.", "In r²SCAN, a gap as narrow as this crystal's is often half the real one, or less."]}, "run_times": {"this_property": ["The learned potential PET-OMat, first guess at the structure, which DFT may not use (12 atoms): 8 s on 4 vCPUs (AMD EPYC).", "The learned potential PET-OMat, screening and relaxations of candidate slabs, 3 runs (at most 128 atoms): from 47 s (1 face) to 4.2 min (13 faces) on 16 vCPUs, summing to 6.0 min.", "r²SCAN relaxation in a fixed cell, 7 runs (cell with vacuum): from 19 s (24 atoms, 15 k-points, 4 steps) to 69 s (72 atoms, 6 k-points, 4 steps) on 16 vCPUs (AMD EPYC), summing to 5.0 min.", "r²SCAN single point, 8 runs: from 23 s (24 atoms, 28 k-points, cell with vacuum) to 64 s (72 atoms, 12 k-points, cell with vacuum) on 16 vCPUs (AMD EPYC), summing to 5.0 min.", "r²SCAN single point, 4 runs: from 23 s (12 atoms, 140 k-points) to 32 s (24 atoms, 10 k-points, cell with vacuum) on 4 vCPUs (AMD EPYC), summing to 1.8 min.", "r²SCAN single point with band energies, 3 runs (cell with vacuum): from 39 s (36 atoms, 28 k-points, bands at 22 k-points) to 3.2 min (72 atoms, 12 k-points, bands at 14 k-points) on 16 vCPUs (AMD EPYC), summing to 5.7 min.", "r²SCAN single point with band energies, 2 runs (12 atoms, bands at 1 k-point): 14 s (54 k-points) and 19 s (72 k-points) on 4 vCPUs (AMD EPYC).", "HSE06 single point with band energies, 4 runs (12 atoms, 54 k-points): from 38 s (bands at 4 k-points) to 57 s (bands at 7 k-points) on 16 vCPUs (AMD EPYC), summing to 2.9 min.", "HSE06 single point (48 atoms, 4 k-points, cell with vacuum): 32 min on 32 vCPUs (AMD EPYC).", "HSE06 single point, 2 runs (24 atoms, cell with vacuum): 8.5 min (8 k-points) and 12 min (10 k-points) on 16 vCPUs (AMD EPYC).", "Together these used 29 vCPU-hours.", "These runs were for 3 cuts of its faces together."]}}